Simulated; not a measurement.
{"formula": "SnO2", "space_group": "Pa-3", "property": "point defect", "of": {"defect": "Hf on Sn's site"}, "method": {"name": "r²SCAN supercell at one k-point, searched from several starting structures in PBEsol, relaxed in VASP, given its energies by single points in our DFT code, corrected for its size, and set against HSE06's band edges", "program": "VASP 6.6.1 for the supercells' structures, with our DFT code for their energies, our DFT code for the band edges and the permittivity, and pydefect 0.10.1 for the correction", "known_error": "Twenty-nine levels of Ti to Cu, nearly all in tetrahedral semiconductors, were 0.2 eV from measured ones on average, but both in gaps of over 3.5 eV were 0.8 too high; formation energies were 0.5 eV off for Schottky and Frenkel pairs, nearly all in halides, and a like calculation of neutral oxygen vacancies was 0.8 eV off; those tests had no 4d or 5d guest. All those tests but the oxygen vacancies' had VASP's energies for the supercells, and not our DFT code's. The cells weren't relaxed again in our DFT code, which would usually change the energies only slightly."}, "notes": ["Where Hf has a partly filled d or f shell, its levels are less sure, since r²SCAN misplaces such a shell.", "O₂ is taken as no richer than at 1000 K and 1 bar, and all else is at 0 K.", "An electron that might trap itself beside it wasn't sought. This Hf has no valence electron left to give once the defect's charge is 0, so at +2 the further holes are on the host's atoms. Only the nearest neighbours are listed, so longer bonds may be left out. HSE06 often makes so wide a gap too narrow, by a few tenths of an eV or, in the widest, by over 2 eV, so levels may lie further from one edge or both than is given, and one just inside the true gap may be missed. The edges' error also passes into the formation energies of charged states, and of those with a shallow or localised carrier.", "Spin–orbit coupling is left out, though it is strong in the 5d shell of Hf, so any level or spin that involves that shell is less sure.", "The remaining notes are on the crystal's structure and ground state.", "The gap of an oxide of Zn, Cd, In or tetravalent Sn in r²SCAN is often half the real one."], "caution": "Some of these results are doubtful; see the notes after them.", "structure": {"cell": {"a": 5.101}, "sites": [["Sn", "4a", 0, 0, 0], ["O", "8c", 0.3397, 0.3397, 0.3397]], "relaxed_in": "r²SCAN", "starting_structure": "a calculated one from the Materials Project"}, "values": {"host_band_gap_eV": 2.57, "stable_charges": [0], "further_charges_may_be_stable": true, "transition_levels": [], "formation_energy_with_fermi_level_at_valence_band_top_eV": {"0": 0.48}, "formation_energy_with_fermi_level_in_mid_gap_eV": 0.48, "growth_for_these_energies": {"favours_the_defect": "most", "chemical_potentials_from_elements_at_0_K_eV": {"Hf": -6.37, "Sn": -0.27}, "in_equilibrium_with": ["solid HfO₂ from the Materials Project"]}}, "ground_state": {"method": "r²SCAN", "program": "our DFT code", "energy_above_hull_meV_per_atom": 99, "magnetic_order": "none"}, "notes_on_the_results": {"notes": ["Charges from +2 to −2 were calculated, in a supercell of 96 atoms whose images lie 10.2 Å apart. There, at one mean-value k-point, away from Γ, VASP relaxed 18 defect structures with PBEsol, and then, with r²SCAN, the best at each charge that the defect held. A relaxation stops, often at its first step in the second functional, once it is predicted to gain under 4 meV more in the first or 8 meV in the second, and that gain is counted. One that runs out of steps may have up to 50 meV left. The size correction (after Kumagai and Oba) uses a static permittivity of 21.", "Aligned by the mean electrostatic potential, HSE06's valence-band top lies 0.85 eV below r²SCAN's, and its conduction-band bottom 0.09 eV above r²SCAN's, whose gap is 1.62 eV with the supercell's settings. These values leave out spin–orbit coupling, which hardly changes the ground state's gap. Unless it is said below, a deep level stays put while those edges move, so its depth changes by that edge's shift.", "The formation energies and levels are from single points in our DFT code with r²SCAN, at the same k-point, on the structures that VASP relaxed: the perfect cell's and the defect's at charges of +2, +1 and 0, and also as the trapped hole distorts it. The elements' energies are our DFT code's too, as the chemical potentials are. The structures, the spins, the orbitals that decide which states count and the relaxation that follows a capture are VASP's. So are r²SCAN's own gap and band edges above, and the energy by which the perfect crystal traps a carrier, which therefore compares only roughly with the energies here.", "The charges' crossing (+2/0) lies 0.63 eV above the valence-band top.", "At a charge of 0, it has 7 O at 2.07 to 2.46 Å, where Sn had 6 O at 2.08 Å. At a charge of +2, it has 6 O at 1.98 to 2.27 Å, where Sn had 6 O at 2.08 Å, and lies 0.3 Å off the site, and one O atom has moved 1.0 Å off its site, and two O have formed a bond of 1.50 Å. At a charge of +1 the defect has the localised hole. 59% of its orbital is on one O, with 24% on another O nearby. The first O's 2 bonds to Sn, of 2.08 Å, lengthen by 0.08 Å, and its bond to Hf, of 2.15 Å, lengthens by 0.13 Å. The O moves 0.20 Å out of the plane of those three. Farther out, one O at 2.84 Å moves most, by 0.21 Å inwards.", "The following capture's numbers are only for information, and aren't settled, since the energy of one of its two charges isn't. At a charge of +1 the defect can capture an electron from the conduction-band bottom, which frees 1.82 eV. The atoms then move, by 2.6 amu^½ Å in mass-weighted distance, and give 1.03 eV to phonons, so the emission peaks at 0.79 eV. Of that relaxation, 0.29 eV is the correction for the cell's size, mostly for the ions' polarisation beyond it. The motion and its forces are only those within the cell. By the forces that set off that motion, the phonons' mean energy is 49 meV, and so the Huang–Rhys factor is 21. That makes the band 0.53 eV wide at half its height in the cold, and 0.62 eV at 300 K. The two states' parabolas cross 0.15 eV up, which is the classical barrier to capture without light. Any error in HSE06's gap passes into these energies.", "A hole traps itself beside it by 0.77 eV, and in the perfect crystal by 0.64 eV, both by VASP, so the defect hardly binds it, and the energy and levels at a charge of +1 aren't counted. Whether a charge more positive than 0 is stable isn't known, since that turns on an energy that this method can't give.", "These numbers aren't settled, and are only for information. With the Fermi level at the valence-band top, the formation energy came out at −0.77 eV at a charge of +2 and −0.27 eV at +1. A localised carrier's energy is from an orbital of the distorted cell without it, and moves with its band edge from r²SCAN to HSE06. Counted from the valence-band top, the runs put the level (+2/+1) at 0.51 eV and the level (+1/0) at 0.75 eV.", "The remaining notes are on the crystal's structure and ground state.", "The crystal lies 99 meV per atom above another structure of this formula, one from the Materials Project in space group P4_2/mnm."]}, "run_times": {"this_property": ["Our DFT code, r²SCAN single point (12 atoms, 5×5×5 k-mesh): 7 s on 4 vCPUs (Intel Xeon).", "Our DFT code, HSE06 single point with band energies (12 atoms, 5×5×5 k-mesh, bands at 1 k-point): 22 s on 16 vCPUs (Intel Xeon).", "Our DFT code, r²SCAN single point with band energies (12 atoms, 128 k-points, bands at 4 k-points): 6 s on 4 vCPUs (Intel Xeon).", "Our DFT code, r²SCAN DFPT Γ-point phonons, permittivity and Born charges with their ground state (12 atoms, 108 k-points, further k-points of its own for the field's response): 27 s on 16 vCPUs (AMD EPYC).", "pydefect, finite-size charge corrections, 25 runs: 2 to 6 s each on 4 vCPUs, summing to 82 s.", "Our DFT code, r²SCAN single point, 5 runs (96 atoms, 1 k-point): from 9 s to 2.6 min (spin-polarised, charged cell) on 4 vCPUs, summing to 6.0 min.", "Our DFT code, r²SCAN single point with band energies (12 atoms, 128 k-points, bands at 18 k-points): 15 s on 4 vCPUs (Intel Xeon).", "Its runs, timed or not, include those on the perfect crystal, and any on an element, but not those behind its hull of competing phases."]}}